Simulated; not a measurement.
{"formula": "MgGaAlTe3Se", "space_group": "P1", "property": "Seebeck coefficient against doping and temperature", "of": {"carriers": "electrons"}, "method": {"name": "Boltzmann equation at a constant relaxation time, on HSE06's bands with spin–orbit coupling, as our own script fitted them to its levels and r²SCAN's", "program": "The DFT code and BoltzTraP2 26.3.1", "known_error": "In our only tests with gaps over 1 eV in r²SCAN, on three oxides and TiCoSb, whose gaps reach 2.2 eV, it fell short of all 14 measured coefficients, typically by a third."}, "notes": ["BoltzTraP2 interpolated the bands from 624 k-points that symmetry leaves distinct, and misses further points near the edges by about 1 meV.", "Each mass is that of one parabolic band with as many electrons and the same conductivity or Seebeck coefficient.", "The values without an axis are for grains of all orientations side by side. In so low a symmetry the axes are the conductivity's principal ones, which are found anew at each doping and temperature.", "While one sign of carrier conducts, the coefficient depends on how the relaxation time changes with energy, and not on its length. The second set of values has scattering in proportion to the density of states, which in doped crystals missed measurements by more, nearly always falling short, and sometimes had the wrong sign.", "Doping only moves the Fermi level in the static crystal's bands, which is crude at 10²¹ per cm³. Phonon drag and polarons are left out, and whether the crystal can be so doped or so heated isn't calculated.", "The remaining notes are on the crystal's structure and ground state.", "The gap in r²SCAN+rVV10 is typically 20 to 30% too narrow, by our tests.", "With spin–orbit coupling a gap in r²SCAN+rVV10 is usually too narrow, so it needn't be nearer the real one than the gap without."], "values": {"net_doping_per_cm3": [1e+18, 1e+19, 1e+20, 1e+21], "seebeck_coefficient_microvolt_per_K": {"300 K": [-382, -198, -82, -32], "600 K": [-504, -311, -151, -61], "900 K": [-581, -386, -208, -87]}, "seebeck_coefficient_with_scattering_by_density_of_states_microvolt_per_K": {"300 K": [-315, -133, -33, 16], "600 K": [-413, -222, -72, 16], "900 K": [-479, -284, -111, 4]}, "seebeck_coefficient_by_axis_microvolt_per_K": {"best conducting": {"300 K": [-380, -196, -78, -36], "600 K": [-496, -304, -148, -69], "900 K": [-577, -382, -214, -95]}, "second": {"300 K": [-380, -198, -85, -36], "600 K": [-506, -314, -153, -69], "900 K": [-583, -387, -204, -96]}, "third": {"300 K": [-385, -203, -84, -20], "600 K": [-510, -317, -154, -41], "900 K": [-585, -389, -207, -62]}}, "conductivity_over_relaxation_time_1e18_per_ohm_m_s": {"300 K": [0.07, 0.69, 6.3, 42], "600 K": [0.065, 0.64, 6.0, 39], "900 K": [0.058, 0.57, 5.4, 36]}, "conductivity_over_relaxation_time_by_axis_1e18_per_ohm_m_s": {"best conducting": {"300 K": [0.082, 0.8, 7.0, 50], "600 K": [0.073, 0.72, 6.5, 47], "900 K": [0.063, 0.62, 5.9, 43]}, "second": {"300 K": [0.069, 0.67, 6.3, 43], "600 K": [0.064, 0.63, 6.0, 40], "900 K": [0.058, 0.57, 5.3, 37]}, "third": {"300 K": [0.06, 0.59, 5.6, 33], "600 K": [0.058, 0.57, 5.4, 31], "900 K": [0.052, 0.52, 4.9, 27]}}, "fermi_level_above_the_conduction_band_bottom_eV": {"300 K": [-0.05, 0.03, 0.16, 0.44], "600 K": [-0.16, -0.03, 0.13, 0.42], "900 K": [-0.3, -0.12, 0.09, 0.39]}, "conductivity_mass_in_electron_masses": {"300 K": [0.4, 0.41, 0.45, 0.67], "600 K": [0.44, 0.44, 0.47, 0.72], "900 K": [0.49, 0.49, 0.53, 0.79]}, "seebeck_mass_in_electron_masses": {"300 K": [0.42, 0.44, 0.62, 1.1], "600 K": [0.54, 0.56, 0.67, 1.0], "900 K": [0.66, 0.67, 0.74, 1.0]}, "highest_power_factor_over_relaxation_time_1e10_W_per_m_K2_s": {"300 K": 4.5, "600 K": 16, "900 K": 30}, "doping_at_that_power_factor_per_cm3": {"300 K": 2e+20, "600 K": 4e+20, "900 K": 5e+20}, "seebeck_coefficient_at_that_power_factor_microvolt_per_K": {"300 K": -62, "600 K": -88, "900 K": -118}, "with_a_coefficient_of_at_least_100_microvolt_per_K": {"highest_power_factor_over_relaxation_time_1e10_W_per_m_K2_s": {"300 K": 4.0, "600 K": 16}, "doping_at_that_power_factor_per_cm3": {"300 K": 6e+19, "600 K": 3e+20}, "seebeck_coefficient_at_that_power_factor_microvolt_per_K": {"300 K": -101, "600 K": -101}}, "gap_of_these_bands_eV": 2.16}, "structure": {"cell": {"a": 6.045, "b": 6.12, "c": 7.111, "alpha": 115.19, "beta": 113.92, "gamma": 90.94}, "sites": [["Mg", "1a", 0, 0, 0], ["Ga", "1a", 0.4735, 0.4727, 0.9912], ["Al", "1a", 0.2389, 0.712, 0.4775], ["Te", "1a", 0.0914, 0.5681, 0.7147], ["Te", "1a", 0.5966, 0.1132, 0.7126], ["Te", "1a", 0.8517, 0.858, 0.2654], ["Se", "1a", 0.377, 0.3757, 0.2534]], "relaxed_in": "r²SCAN+rVV10", "starting_structure": "a calculated one from the Open Quantum Materials Database"}, "ground_state": {"method": "r²SCAN+rVV10", "program": "dft", "energy_above_hull_meV_per_atom": 27, "magnetic_order": "none"}, "notes_on_the_results": {"notes": ["The bands are r²SCAN's, corrected by a fit to HSE06's own levels at 45 k-points. Near the edges the fit misses a point that is left out of it by about 2 meV, on average.", "The bands have a gap of 2.16 eV, against a gap of 1.76 eV in r²SCAN with spin–orbit coupling.", "Within 0.3 eV of their bottom, the conduction bands have minima at the zone-boundary point k = (0, 0, 0.5) (one valley), at the zone-boundary point k = (0.5, 0.5, −0.5) (one valley, 0.09 eV higher) and at Γ (one valley, 0.19 eV higher). Here k is in the reciprocal axes of the conventional cell. Valleys with a barrier of under 15 meV between them count as one.", "The highest power factor is sought among the dopings of 10¹⁷ to 10²¹ per cm³ that give the coefficient the carriers' own sign, and leave the Fermi level within 0.5 eV of the gap. At 300 and 600 K its coefficient is under 100 μV/K in size, so the carriers' own conduction of heat would leave a poor thermoelectric."]}, "run_times": {"this_property": ["r²SCAN single point, 2 runs (7 atoms): 14 s (48 k-points) and 49 s (180 k-points) on 4 vCPUs (AMD EPYC).", "r²SCAN single point with band energies (7 atoms, 48 k-points, bands at 197 k-points): 13 s on 16 vCPUs (AMD EPYC).", "r²SCAN single point with band energies, 2 runs (7 atoms, 48 k-points): 16 s (bands at 15 k-points) and 30 s (bands at 82 k-points) on 4 vCPUs (AMD EPYC).", "r²SCAN+SOC single point with band energies, 7 runs (7 atoms, 48 k-points): from 17 s (bands at 14 k-points) to 75 s (bands at 149 k-points) on 16 vCPUs (Intel Xeon), summing to 5.8 min.", "Gaussian-process model of a hybrid's correction to the bands, 3 runs: 4 to 6 s each on 4 vCPUs (Intel Xeon), summing to 14 s.", "HSE06+SOC single point with band energies, 2 runs (7 atoms, 3×3×3 k-mesh, light settings): 2.8 min (bands at 13 k-points) and 3.7 min (bands at 18 k-points) on 16 vCPUs (Intel Xeon).", "BoltzTraP2, band interpolation and Boltzmann transport (7 atoms, 14 bands, 624 irreducible k-points): 12 s on 4 vCPUs (Intel Xeon).", "BoltzTraP2, band interpolation and search for valleys (7 atoms, 14 bands, 624 irreducible k-points): 9 s on 4 vCPUs (Intel Xeon).", "Together these used 3.5 vCPU-hours."]}}